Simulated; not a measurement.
{"formula": "CsRb2HgF5", "space_group": "I4/mcm", "property": "orbital make-up of the electronic states", "method": {"name": "r²SCAN, with Löwdin's projections of the states", "program": "our DFT code", "known_error": "In our tests on 61 crystals, our DFT code and VASP agreed within 0.05 eV on a centre and 1 point on a share nine times in ten, but another choice of orbitals often changes a share by 10 to 60% of itself, and typically moves a centre by 0.1 eV, or by 0.3 for an early metal's d and 0.7 for a metal's p."}, "notes": ["Our DFT code projects the states on free atoms' orbitals, made orthogonal by Löwdin's method, and our own script averages over energy, so counts and shares are approximate.", "A shell's centre is the mean energy of the middle 80% of its filled states, over all its element's atoms, and its marks are the means around their 10% and 90% points. Its count includes its share of the bonds, so a formally empty shell has one too.", "What a shell has below the lowest energy that is counted, as in the 2s bands of N, O and F, is left out, so its count can be short.", "The shares of the highest filled and the lowest empty state are means over any states that are degenerate with them. Those within 0.3 eV can differ, since a flatter band nearby can outweigh that state.", "The empty d shell of Cs isn't projected on, so the other atoms' shares take in part of that weight.", "These states are calculated without spin–orbit coupling, which would split Cs 5p, Hg 5d and Rb 4p.", "The remaining notes are on the crystal's structure and ground state.", "The gap of a halide in r²SCAN is typically 25 to 35% too narrow, by our tests."], "caution": "Some of these results are doubtful; see the notes after them.", "values": {"filled_shells": {"Cs 5p": {"electrons_per_atom": 5.9, "centre_eV": -6.27, "lower_mark_eV": -6.5, "upper_mark_eV": -5.4}, "Rb 4p": {"electrons_per_atom": 6.0, "centre_eV": -8.09, "lower_mark_eV": -8.4, "upper_mark_eV": -7.6}, "Hg 5d": {"electrons_per_atom": 9.9, "centre_eV": -4.97, "lower_mark_eV": -5.7, "upper_mark_eV": -1.6}, "F 2p": {"electrons_per_atom": 5.8, "centre_eV": -1.99, "lower_mark_eV": -4.3, "upper_mark_eV": -0.2}}, "shares_within_0.3_eV_of_the_valence_band_top_percent": {"F 2p": 97, "the rest": 3}, "shares_within_0.3_eV_of_the_conduction_band_bottom_percent": {"F 2p": 23, "Hg 5d": 1, "the rest": 77}, "shares_of_the_highest_filled_state_percent": {"F 2p": 96, "the rest": 3}, "shares_of_the_lowest_empty_state_percent": {"F 2p": 21, "Hg 5d": 1, "the rest": 79}}, "structure": {"cell": {"a": 7.569, "c": 13.407}, "sites": [["Cs", "4a", 0, 0, 0.25], ["Rb", "8h", 0.1693, 0.6693, 0], ["Hg", "4b", 0, 0.5, 0.25], ["F", "4c", 0, 0, 0], ["F", "16l", 0.1487, 0.6487, 0.3593]], "relaxed_in": "r²SCAN", "starting_structure": "a calculated one from the Alexandria database"}, "ground_state": {"method": "r²SCAN", "program": "our DFT code", "energy_above_hull_meV_per_atom": 64, "magnetic_order": "none"}, "notes_on_the_results": {"notes": ["Energies are from the valence-band top, and states are counted down to −12 eV, or −17 for Cs 5p, Rb 4p and Hg 5d. A shell may have gaps between its marks, so its centre is a mean and needn't be a level. Weight in a distant band can pull a mark far out, and the centre too.", "The highest energy at which Cs 5p holds most of the states is −5.99 eV, and the next band begins 0.30 eV above that. The highest energy at which Rb 4p holds most of the states is −7.69 eV, and the next band begins 1.15 eV above that.", "The rest of the states lies in shells that aren't named, such as most elements' outer s, or in no orbital, as between the atoms. At the conduction-band bottom it is so large that the named shells are a poor description. Most metals' empty p shells aren't projected on, so their neighbours' counts and shares take in part of that weight."]}, "run_times": {"this_property": ["Our DFT code, r²SCAN single point with density of states (18 atoms, 4×4×4 k-mesh, 9×9×9 k-mesh for the density of states): 54 s on 16 vCPUs (Intel Xeon)."]}}